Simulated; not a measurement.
{"formula": "LaZn11Al", "space_group": "C2/m", "property": "plasma frequency and Fermi velocity", "method": {"name": "r²SCAN", "program": "The DFT code and BoltzTraP2 26.3.1", "known_error": "In our tests on 28 metals, its plasma frequencies missed the measured ones by 13% in the median and were mostly too high, most of all in the magnets Fe and FeSn, at 1.7 and 2.6 times the measured."}, "notes": ["BoltzTraP2 interpolated the bands from 2215 irreducible k-points. The sums over the Fermi surface are at 300 K, without spin–orbit coupling. The plasma frequency is Drude's, unscreened. All electrons are taken to have one mean free path λ, which isn't calculated. Correlations that make electrons heavier are left out."], "values": {"plasma_frequency_eV": 5.51, "rms_fermi_velocity_1e5_m_per_s": 9.01, "resistivity_times_mean_free_path_1e-16_ohm_m2": 15.6, "lowest_plasma_frequency_eV": 4.91, "highest_plasma_frequency_eV": 6.52, "resistivity_times_mean_free_path_along_best_axis_1e-16_ohm_m2": 11.7, "resistivity_times_mean_free_path_along_worst_axis_1e-16_ohm_m2": 18.8}, "structure": {"cell": {"a": 5.223, "b": 12.582, "c": 6.796, "beta": 112.31}, "sites": [["La", "2a", 0, 0, 0], ["Zn", "2d", 0, 0.5, 0.5], ["Zn", "4e", 0.25, 0.25, 0], ["Zn", "8j", 0.1091, 0.3861, 0.2236], ["Zn", "8j", 0.1788, 0.179, 0.3566], ["Al", "2c", 0, 0, 0.5]], "relaxed_in": "r²SCAN", "starting_structure": "a calculated one from the Alexandria database"}, "ground_state": {"method": "r²SCAN", "program": "dft", "energy_above_hull_meV_per_atom": 42, "magnetic_order": "none"}, "notes_on_the_results": {"notes": ["The plasma frequency is 6.52 eV along a, 4.93 along b and 4.91 normal to the ab plane, with a root mean square of 5.51. On their own k-mesh, these sums have 0.23 states per eV and atom at the Fermi level.", "The resistivity times λ is 11.7 × 10⁻¹⁶ Ω m² along a, 18.7 along b and 18.8 normal to the ab plane, with a harmonic mean of 15.6."]}, "run_times": {"this_property": ["r²SCAN single point with band energies, 7 runs (13 atoms, 240 k-points): from 9 s (bands at 125 k-points) to 54 s (bands at 2,215 k-points) on 16 vCPUs (AMD EPYC), summing to 3.0 min.", "BoltzTraP2, band interpolation and Boltzmann transport, 4 runs (13 atoms): from 9 s (5 bands, 125 irreducible k-points) to 28 s (6 bands, 2,215 irreducible k-points) on 4 vCPUs (Intel Xeon), summing to 58 s.", "Together these used 52 vCPU-minutes."]}}